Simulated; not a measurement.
{"formula": "Ba2Cu3O4Br2", "space_group": "I4/mmm", "property": "magnetic moments under pressure", "method": {"name": "r²SCAN, from cells of slightly less and more volume with the shape and atoms relaxed, at 0 K", "program": "dft", "known_error": "In our tests of r²SCAN on three strongly magnetic metals, the net moment's fall with pressure was within 12% of the measured one in two of them, but three times too small in YFe₂, and in 29 crystals whose d ln m/d ln V was 1 or more, another meta-GGA found no magnetic order in half, and typically differed by a factor of two in the rest."}, "notes": ["The remaining notes are on the crystal's structure and ground state.", "Without a U, r²SCAN can turn an insulating oxide or halide with moments into a metal.", "r²SCAN can give a metal moments that are too large, or that the real one lacks, and can choose the wrong order."], "caution": "The crystal's structure or ground state is in some doubt; see the notes after the results.", "structure": {"cell": {"a": 5.519, "c": 14.942}, "sites": [["Ba", "4e", 0, 0, 0.3701], ["Cu", "2a", 0, 0, 0], ["Cu", "4c", 0, 0.5, 0], ["O", "8h", 0.2469, 0.2469, 0], ["Br", "4d", 0, 0.5, 0.25]], "relaxed_in": "r²SCAN", "starting_structure": "a measured one from the Crystallography Open Database"}, "values": {"log_moment_slope_with_log_volume": -0.25, "hydrostatic_bulk_modulus_GPa": 41.2}, "ground_state": {"method": "r²SCAN", "program": "dft", "energy_above_hull_meV_per_atom": 1, "magnetic_order": "ferrimagnetic", "kind_of_order_is_decided_in_this_method": false}, "notes_on_the_results": {"notes": ["With 2% less and more volume (steps of 0.02 in ln V), and the shape and atoms relaxed, in the same magnetic order, the pressure changes by +0.85 and −0.80 GPa, which is a bulk modulus of 41.2 GPa. Each 1% of volume changes a by 0.07% and c by 0.85%.", "The integral of the spin density's size, which is 0.21 μB per atom, changes by +0.49% when squeezed and by −0.49% when stretched, so d ln m/d ln V is −0.25. The net moment changes by +0.005 and −0.005 μB per formula unit.", "The remaining notes are on the crystal's structure and ground state.", "The magnetic order is undecided, since the lowest states are too close to rank with confidence."]}, "run_times": {"this_property": ["r²SCAN relaxation in a fixed cell, 6 runs (11 atoms, 392 k-points, spin-polarised): from 22 s (1 step) to 47 s (4 steps) on 16 vCPUs (AMD EPYC), summing to 3.8 min."]}}